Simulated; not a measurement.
{"material": "amorphous Zr₀.₇Sr₀.₃O₁.₇ on 4H-SiC", "family": "amorphous insulators on GaN and silicon carbide", "design": {"channel": "4H-SiC", "host": "Zr", "guest": "Sr", "share": 0.3, "nitrogen": 0}, "what": "one cell of amorphous Zr₀.₇Sr₀.₃O₁.₇", "formula": "Sr11Zr26O63", "method": "Quenched from the melt with the learned potential PET-MAD, which also gave the vibrations, and relaxed with its cell in r²SCAN (our DFT code). The gap with vibrations is from one snapshot, so its difference from the gap at rest is noisy. A gap is at Γ. It passes over one filled level for every 20 anions, and up to as many empty ones that are spread over fewer than ten atoms. The optical permittivity is from r²SCAN in VASP.", "check_against_measurements": {"summary": "Barriers for holes were compared with 18 photoemission values from three groups, mostly of simple oxides on GaN. A change of insulator within one group's values was 0.63 eV off, against 1.03 eV for predicting no change, but among the metal oxides alone it was hardly better than predicting no change. Barriers for electrons failed the same check (1.6 eV off, no better than no change), and oxynitrides, the interface's own dipole and the other properties are unchecked.", "properties": {"barrier for holes": {"bar": "missed, with an error in a change of 0.63 eV, where 0.5 was allowed and predicting no change gives 1.03", "least_change_taken_as_resolved": "0.65 eV"}}, "failed": {"barrier for electrons": "an error in a change of 1.63 eV, against a bar of 0.50 and 1.60 for predicting no change"}}, "known_limit": "Against 12 measured cases on GaN and SiC, ten of this method's conduction edges were within about 0.8 eV, as often high as low. MgO's was about 3 eV too low, and that of an oxide of Al and Ti 1.5 eV too high. So a change in the barrier for electrons between insulators was no better than predicting none.", "caveats": ["By our own rule, a cell is partly crystallised if its cations' strongest Bragg peak is over half a perfect crystal's. Glassy ones have 0.15 to 0.4 of it, and some lie between.", "The hybrid's gaps of these glasses can miss those of real films by about 2 eV either way. Silica's is 9.9 eV against a measured 8.9 (Afanas'ev and Stesmans, 2000), and MgO's barriers on GaN are 2.3 eV for holes and 0.1 for electrons, against a measured 1.2 and 2.8 (Supardan and colleagues, 2019)."], "quench_ps": 14.1, "partly_crystallised": false, "density_g_cm3": 4.883, "optical_permittivity_zz": 3.919, "gap_ev": {"r2scan": 4.267, "hse06": 5.299, "dielectric_dependent_pbe0": 6.107, "dielectric_dependent_pbe0_with_vibrations": 5.612}, "cations": {"Sr": {"anions_around": 6.364, "median_bond_angstrom": 2.529}, "Zr": {"anions_around": 6.077, "median_bond_angstrom": 2.117}}, "largest_force_left_ev_angstrom": 0.042, "structure_from_learned_potential": {"lattice_angstrom": [[11.453, 0.0, 0.0], [0.0, 11.453, 0.0], [0.0, 0.0, 11.453]], "sites_fractional": [["O", 0.1692, 0.6812, 0.4317], ["Sr", 0.4738, 0.1578, 0.2968], ["Zr", 0.0648, 0.6422, 0.5917], ["O", 0.9016, 0.8561, 0.339], ["Sr", 0.8427, 0.6643, 0.4025], ["O", 0.6816, 0.5733, 0.5069], ["O", 0.0601, 0.0585, 0.8366], ["Sr", 0.5333, 0.7819, 0.1975], ["O", 0.0586, 0.3168, 0.8474], ["Zr", 0.7723, 0.9556, 0.2743], ["Zr", 0.1141, 0.5297, 0.3296], ["O", 0.2687, 0.4397, 0.3704], ["O", 0.043, 0.1966, 0.0434], ["O", 0.7126, 0.8747, 0.121], ["O", 0.033, 0.5282, 0.0024], ["Zr", 0.8985, 0.5038, 0.1563], ["O", 0.8153, 0.4081, 0.8639], ["O", 0.1712, 0.9158, 0.0009], ["Zr", 0.6534, 0.3959, 0.4817], ["O", 0.4899, 0.5853, 0.1026], ["O", 0.3615, 0.3343, 0.9484], ["Zr", 0.3944, 0.5025, 0.242], ["O", 0.5284, 0.0055, 0.9408], ["O", 0.3031, 0.2259, 0.4643], ["O", 0.8558, 0.0857, 0.9765], ["O", 0.4672, 0.3537, 0.2003], ["O", 0.177, 0.8304, 0.2445], ["O", 0.6715, 0.0896, 0.1928], ["O", 0.4637, 0.0436, 0.4798], ["Zr", 0.1739, 0.1175, 0.5009], ["Zr", 0.5691, 0.8848, 0.8029], ["Zr", 0.049, 0.9502, 0.3163], ["O", 0.0308, 0.1069, 0.3978], ["O", 0.0334, 0.4006, 0.236], ["O", 0.4121, 0.791, 0.8021], ["O", 0.3994, 0.7671, 0.5421], ["Zr", 0.2859, 0.9502, 0.1359], ["O", 0.9143, 0.0287, 0.2017], ["Zr", 0.3329, 0.6633, 0.6822], ["O", 0.2681, 0.0727, 0.6492], ["O", 0.6148, 0.7896, 0.3972], ["O", 0.0736, 0.1974, 0.6215], ["O", 0.2491, 0.5283, 0.6012], ["Zr", 0.524, 0.6493, 0.4726], ["Sr", 0.8801, 0.9954, 0.7446], ["O", 0.1381, 0.0389, 0.1845], ["Zr", 0.6886, 0.0503, 0.0207], ["Zr", 0.6759, 0.3002, 0.7965], ["Sr", 0.637, 0.4203, 0.0797], ["O", 0.4915, 0.4808, 0.4094], ["Zr", 0.2869, 0.805, 0.3883], ["Zr", 0.0262, 0.0195, 0.0359], ["O", 0.2368, 0.5435, 0.1729], ["Zr", 0.9262, 0.5436, 0.869], ["O", 0.007, 0.5127, 0.4697], ["O", 0.3651, 0.7963, 0.0532], ["Zr", 0.1598, 0.1936, 0.7756], ["Zr", 0.7943, 0.7733, 0.9784], ["O", 0.7157, 0.0054, 0.4378], ["O", 0.5073, 0.2377, 0.774], ["O", 0.9406, 0.7465, 0.5727], ["O", 0.6249, 0.8042, 0.6521], ["Zr", 0.3509, 0.4037, 0.5189], ["Sr", 0.2341, 0.9183, 0.8031], ["O", 0.3451, 0.5715, 0.8482], ["O", 0.8091, 0.605, 0.033], ["Sr", 0.9269, 0.3529, 0.606], ["O", 0.6291, 0.2163, 0.971], ["Zr", 0.4354, 0.166, 0.956], ["Sr", 0.1207, 0.71, 0.0779], ["O", 0.2992, 0.1167, 0.8667], ["Sr", 0.6792, 0.6012, 0.7235], ["Zr", 0.5871, 0.9273, 0.5187], ["Zr", 0.4417, 0.6761, 0.9581], ["O", 0.4104, 0.672, 0.3303], ["O", 0.7312, 0.92, 0.8759], ["O", 0.7069, 0.3893, 0.6495], ["O", 0.6034, 0.7321, 0.9184], ["Sr", 0.9057, 0.2352, 0.2711], ["O", 0.5107, 0.2889, 0.5295], ["O", 0.5464, 0.0186, 0.6838], ["Zr", 0.4304, 0.1515, 0.6209], ["O", 0.179, 0.7388, 0.7007], ["O", 0.8493, 0.3393, 0.0819], ["O", 0.9448, 0.8499, 0.0171], ["O", 0.472, 0.5438, 0.6329], ["Sr", 0.1692, 0.3689, 0.0594], ["O", 0.1843, 0.9441, 0.4477], ["O", 0.8165, 0.1965, 0.778], ["O", 0.7627, 0.5018, 0.2581], ["O", 0.786, 0.3088, 0.4343], ["Zr", 0.9122, 0.2551, 0.939], ["O", 0.9966, 0.5277, 0.7131], ["O", 0.9961, 0.6304, 0.2381], ["Zr", 0.4135, 0.4088, 0.8039], ["O", 0.3893, 0.9149, 0.2779], ["O", 0.3162, 0.3101, 0.6835], ["O", 0.3771, 0.1041, 0.1093], ["O", 0.8488, 0.6964, 0.8274], ["O", 0.576, 0.4498, 0.8559]]}, "structure_after_r2scan": {"lattice_angstrom": [[11.234, -0.059, 0.501], [-0.059, 11.375, 0.029], [0.501, 0.029, 11.582]], "sites_fractional": [["O", 0.1581, 0.6848, 0.4277], ["Sr", 0.4715, 0.1556, 0.294], ["Zr", 0.0649, 0.6361, 0.5916], ["O", 0.8957, 0.8698, 0.3571], ["Sr", 0.8479, 0.6756, 0.4128], ["O", 0.6768, 0.5808, 0.5061], ["O", 0.0656, 0.0622, 0.8505], ["Sr", 0.5348, 0.7722, 0.1831], ["O", 0.0568, 0.327, 0.8605], ["Zr", 0.7599, 0.947, 0.2772], ["Zr", 0.1086, 0.5276, 0.3249], ["O", 0.2622, 0.4439, 0.3745], ["O", 0.0309, 0.1986, 0.0521], ["O", 0.7102, 0.878, 0.1151], ["O", 0.0277, 0.5301, 0.0132], ["Zr", 0.8842, 0.5062, 0.1717], ["O", 0.8104, 0.4082, 0.8805], ["O", 0.1794, 0.9168, 0.0005], ["Zr", 0.6673, 0.3987, 0.4669], ["O", 0.4885, 0.5814, 0.0953], ["O", 0.3643, 0.3391, 0.9441], ["Zr", 0.3921, 0.5001, 0.2413], ["O", 0.5263, 0.0027, 0.9373], ["O", 0.2998, 0.2335, 0.4656], ["O", 0.8528, 0.0812, 0.9808], ["O", 0.4655, 0.3521, 0.1973], ["O", 0.1768, 0.8348, 0.2463], ["O", 0.6678, 0.0854, 0.1929], ["O", 0.4514, 0.0439, 0.4837], ["Zr", 0.1739, 0.1155, 0.5056], ["Zr", 0.5778, 0.8842, 0.8022], ["Zr", 0.0471, 0.9614, 0.3191], ["O", 0.0343, 0.1181, 0.4031], ["O", 0.0247, 0.4014, 0.2392], ["O", 0.4176, 0.7848, 0.7995], ["O", 0.4093, 0.7725, 0.5405], ["Zr", 0.2914, 0.9503, 0.1289], ["O", 0.9148, 0.0209, 0.2029], ["Zr", 0.3313, 0.6627, 0.6849], ["O", 0.263, 0.0767, 0.6516], ["O", 0.623, 0.7935, 0.3804], ["O", 0.0654, 0.1822, 0.6373], ["O", 0.2445, 0.5369, 0.5945], ["Zr", 0.526, 0.6492, 0.4607], ["Sr", 0.8979, 0.0094, 0.7448], ["O", 0.141, 0.0441, 0.18], ["Zr", 0.6808, 0.0431, 0.0221], ["Zr", 0.687, 0.3117, 0.7877], ["Sr", 0.634, 0.4229, 0.0599], ["O", 0.4937, 0.4819, 0.4014], ["Zr", 0.2833, 0.8077, 0.3819], ["Zr", 0.0277, 0.0183, 0.0384], ["O", 0.2363, 0.5424, 0.1725], ["Zr", 0.9527, 0.5157, 0.8653], ["O", 0.9994, 0.5126, 0.4712], ["O", 0.3663, 0.7887, 0.0511], ["Zr", 0.1646, 0.1992, 0.7777], ["Zr", 0.7992, 0.7666, 0.9813], ["O", 0.6974, 0.0133, 0.4294], ["O", 0.5168, 0.2468, 0.7656], ["O", 0.9177, 0.7205, 0.598], ["O", 0.6421, 0.8166, 0.6464], ["Zr", 0.3498, 0.4065, 0.5164], ["Sr", 0.2429, 0.9216, 0.8005], ["O", 0.3343, 0.5697, 0.8474], ["O", 0.7798, 0.6197, 0.0819], ["Sr", 0.9324, 0.3359, 0.5821], ["O", 0.6286, 0.2158, 0.9651], ["Zr", 0.4391, 0.1732, 0.9486], ["Sr", 0.1209, 0.7111, 0.0791], ["O", 0.3056, 0.1245, 0.8576], ["Sr", 0.7244, 0.6207, 0.7056], ["Zr", 0.5724, 0.9239, 0.5205], ["Zr", 0.4428, 0.6669, 0.9511], ["O", 0.408, 0.6731, 0.3282], ["O", 0.7398, 0.9161, 0.8718], ["O", 0.7235, 0.3977, 0.6396], ["O", 0.6086, 0.7302, 0.911], ["Sr", 0.8996, 0.228, 0.2649], ["O", 0.515, 0.2927, 0.5233], ["O", 0.5316, 0.0158, 0.6833], ["Zr", 0.4321, 0.1556, 0.6225], ["O", 0.1735, 0.7397, 0.6993], ["O", 0.8394, 0.3449, 0.0917], ["O", 0.9485, 0.8469, 0.016], ["O", 0.4614, 0.5343, 0.6311], ["Sr", 0.1664, 0.3689, 0.0603], ["O", 0.1777, 0.9442, 0.4506], ["O", 0.827, 0.2044, 0.7785], ["O", 0.7578, 0.478, 0.3], ["O", 0.7892, 0.2858, 0.4403], ["Zr", 0.9031, 0.2523, 0.9499], ["O", 0.0087, 0.5036, 0.7024], ["O", 0.9884, 0.6311, 0.2429], ["Zr", 0.4216, 0.4145, 0.7929], ["O", 0.3924, 0.9174, 0.2678], ["O", 0.3128, 0.313, 0.6855], ["O", 0.3791, 0.1098, 0.1041], ["O", 0.8697, 0.6676, 0.8485], ["O", 0.5784, 0.4633, 0.8475]]}, "run_times": ["r²SCAN and HSE06 on the channel's crystal in our DFT code (8 atoms): 8 s on 16 vCPUs (Intel Xeon).", "melt, quench and vibrations of the glass with PET-MAD, 6 runs (100 atoms): 2,258 to 2,387 s each on 4 vCPUs (AMD EPYC).", "r²SCAN relaxation of the glass in our DFT code, 6 runs (100 atoms): 114 to 453 s each on 16 vCPUs (AMD EPYC, Intel Xeon).", "levels of the glass in our DFT code, once with HSE06 and twice with dielectric-dependent PBE0, 6 runs (100 atoms): 224 to 895 s each on 16 vCPUs (AMD EPYC, Intel Xeon).", "melt and quench of the insulator on the channel with PET-MAD, 10 runs (272 atoms): 865 to 20,184 s each on 16 vCPUs (AMD EPYC, Intel Xeon).", "r²SCAN relaxation of the stack in our DFT code, 10 runs (368 atoms): 160 to 778 s each on 16 vCPUs (AMD EPYC, Intel Xeon)."]}